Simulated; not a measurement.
{"formula": "Pd4Pt4Sn", "space_group": "I4/mmm", "property": "optical response and colour of a metal", "method": {"name": "r²SCAN", "program": "dft", "known_error": "In our tests on 21 metals, its reflectance near 633 nm missed the measured one by 4 percentage points in the median, but by 19 to 28 in copper, TiN and AuAl₂, and in an earlier test by 38 in VN."}, "notes": ["The spectrum is that of independent particles, without local fields or spin–orbit coupling. The free electrons' damping isn't calculated, but taken as 0.1 eV. The transitions between bands are smeared by 0.1 eV, and their lifetimes, which would smooth peaks and dips, are left out.", "A reflectance is a flat surface's at normal incidence, and the colour is that of its mirror reflection in daylight. They and ε are means over polarisations. The film is free-standing and has that mean ε, and the sunlight is AM1.5G. The sphere is far smaller than the wavelength, and a value for a range is a mean over photon energy.", "The lowest plasmon is taken as the first energy at which ε₁ rises through zero with an ε₂ under 2, or under 5 if that zero is sharp."], "values": {"unscreened_plasma_energy_of_free_electrons_eV": 5.54, "least_unscreened_plasma_energy_over_polarisations_eV": 5.28, "polarisation_of_plasmon_and_onset": "along c", "lowest_plasmon_eV": null, "interband_onset_eV": null, "reflectance_percent": {"450 nm": 62, "550 nm": 66, "633 nm": 69, "650 nm": 69}, "permittivity_at_633_nm": {"ε1": -14, "ε2": 21}, "interband_ε2": {"0.5 eV": 118, "0.75 eV": 67, "1 eV": 47, "1.25 eV": 35, "1.5 eV": 27, "2 eV": 20, "3 eV": 11, "5 eV": 5.0}, "plasmonic_quality_−ε1/ε2_at_633_nm": 0.66, "colour_CIELAB": {"L*": 85, "a*": 0, "b*": 4, "C*": 4}, "sunlight_absorbed_by_an_opaque_piece_percent": 28, "daylight_through_a_10_nm_film_percent": 22, "width_of_hyperbolic_range_eV": 0.0, "absorption_of_a_small_sphere_in_water_um2_per_um3": {"400 to 700 nm": 16, "700 to 1350 nm": 3.3}, "mean_interband_ε2_from_800_to_2500_nm": 53}, "structure": {"cell": {"a": 8.402, "c": 3.945}, "sites": [["Pd", "8h", 0.3338, 0.3338, 0], ["Pt", "8i", 0.3346, 0, 0], ["Sn", "2a", 0, 0, 0]], "relaxed_in": "r²SCAN", "starting_structure": "a calculated one from the Alexandria database"}, "ground_state": {"method": "r²SCAN", "program": "dft", "energy_above_hull_meV_per_atom": 0, "magnetic_order": "none"}, "notes_on_the_results": {"notes": ["The free electrons' plasma energy is 5.54 eV (5.3 across c and 6.0 along c). The plasmon is given for light polarised along c, where the crystal conducts best. That polarisation's ε₁ first rises through zero at 5.52 eV, but with an ε₂ of 4.3 that is too damped to count as a plasmon. With such a loss a zero counts only if its width is under a fifth of its energy, and this one's width is 3.99 eV. That polarisation has no plasmon up to 24 eV.", "For light polarised along c, the ε₂ of the transitions between bands is already over 1 at 0.3 eV, the lowest energy that is looked at, so no onset is given.", "At 633 nm, depending on the polarisation, it reflects 67% across c and 74% along c, a contrast of 8 points by the unrounded values.", "The absorption of a small sphere of it in water has no strong, clear peak between 0.5 and 5 eV, but rises to 87 μm² per μm³ by 5 eV. The sphere's plasmon needs ε₁ near −3.5 and a small ε₂.", "From 6.62 eV to 7.18 eV, ε₁ is negative for one polarisation and positive for another, and that is the widest of several such stretches. But to count as hyperbolic it has to be larger in size than ε₂ in both, and no such range is 0.05 eV wide. Within that stretch it comes nearest at 7.04 eV, where ε is −0.06 + 4.7i across c and 0.15 + 4.6i along c."]}, "run_times": {"this_property": ["r²SCAN single point with independent-particle optics (9 atoms, 648 k-points, 165 bands, k·p interpolation between the k-points): 2.5 min on 4 vCPUs (AMD EPYC)."]}}